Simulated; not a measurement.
{"material": "amorphous Al₄₃Y₃₈Hf₁₉ oxide", "nominal_atomic_percent": {"Al": 16.57, "Hf": 7.32, "O": 61.46, "Y": 14.64}, "how_its_cells_were_made": "The learned potential PET-MAD-S 1.6 cooled 6 melts of about 100 atoms (starting temperature 3300 to 4300 K) at 73 to 96 K/ps, with its pressure corrected to DFT's, to 45% of their starting temperature, and then to 300 K in a few ps. VASP, in r²SCAN+rVV10 without spin, then relaxed each glass's atoms and volume at 0 K. Springs kept the hot anions from pairing. So fast a quench leaves more disorder than a real glass has, and the composition may really crystallise or unmix.", "cell": "Number 6 of 6. One cell's values scatter about the glass's.", "atoms_in_the_cell": {"Al": 17, "Hf": 7, "O": 62, "Y": 15}, "structure": {"method": "A learned potential's quench, last relaxed in r²SCAN+rVV10 by our DFT code.", "cubic_cell_side_angstrom": 10.808, "positions_angstrom": {"Al": [[7.77, 10.75, 6.53], [8.71, 9.85, 9.1], [1.41, 4.26, 10.46], [0.38, 8.22, 6.59], [0.91, 0.13, 9.72], [2.57, 9.49, 2.45], [7.25, 0.15, 2.81], [7.94, 7.6, 6.96], [0.8, 3.18, 7.3], [5.67, 9.47, 5.12], [10.77, 0.65, 7.24], [2.44, 6.79, 4.34], [4.08, 1.12, 3.67], [7.52, 8.09, 10.72], [9.16, 3.02, 3.09], [4.49, 5.19, 9.99], [9.78, 2.48, 9.76]], "Hf": [[3.37, 2.31, 9.21], [3.09, 10.62, 6.93], [5.59, 6.2, 4.92], [6.38, 2.8, 5.14], [1.35, 3.39, 4.38], [6.78, 2.03, 0.73], [6.45, 5.06, 7.82]], "O": [[0.86, 7.45, 8.16], [8.01, 2.37, 10.04], [3.53, 0.17, 2.26], [3.44, 9.46, 8.9], [0.04, 4.82, 7.23], [0.96, 10.19, 2.62], [3.3, 0.46, 5.09], [3.71, 6.42, 8.81], [10.71, 1.28, 10.7], [7.51, 3.47, 7.21], [8.52, 9.57, 10.8], [2.54, 0.96, 10.52], [3.03, 8.13, 3.42], [5.84, 8.07, 4.08], [5.78, 8.61, 10.51], [10.1, 7.45, 2.63], [5.22, 1.59, 10.2], [0.99, 9.92, 6.31], [6.55, 1.14, 6.17], [7.18, 7.58, 1.72], [8.74, 6.72, 10.7], [4.24, 6.06, 0.73], [3.31, 3.9, 10.65], [4.61, 9.33, 6.51], [5.55, 4.43, 5.94], [6.3, 0.13, 1.32], [10.39, 4.08, 10.08], [7.87, 8.33, 8.62], [4.24, 1.3, 7.71], [10.25, 2.22, 8.06], [2.15, 3.86, 6.11], [1.1, 6.04, 10.71], [4.95, 3.83, 8.67], [5.86, 10.77, 3.93], [1.27, 3.68, 1.34], [0.85, 9.42, 10.65], [10.31, 10.34, 8.6], [0.59, 1.94, 5.84], [1.65, 0.85, 8.17], [3.23, 8.78, 0.97], [9.51, 7.96, 6.15], [9.38, 0.3, 6.11], [10.66, 1.98, 3.2], [1.23, 7.11, 5.54], [8.91, 4.3, 1.89], [6.17, 6.91, 6.92], [7.97, 1.75, 2.41], [8.35, 5.93, 7.65], [7.71, 6.16, 4.95], [8.17, 3.19, 4.55], [2.7, 2.43, 3.24], [5.37, 5.61, 3.05], [5.88, 3.71, 1.06], [1.84, 3.62, 8.74], [6.25, 5.76, 9.74], [8.75, 10.04, 3.19], [7.27, 9.18, 5.93], [2.12, 5.28, 3.42], [10.42, 4.38, 4.03], [3.7, 6.4, 5.53], [7.58, 0.08, 8.28], [5.19, 2.53, 3.6]], "Y": [[10.06, 6.04, 9.1], [4.95, 7.64, 1.95], [2.25, 5.79, 7.13], [6.41, 1.89, 8.31], [3.88, 4.22, 2.11], [9.12, 4.71, 5.9], [5.18, 8.19, 8.42], [10.14, 9.21, 1.38], [7.26, 5.42, 1.05], [0.02, 5.46, 2.01], [10.69, 0.17, 4.43], [2.23, 7.82, 10.03], [1.42, 1.52, 1.59], [8.31, 7.9, 3.85], [4.44, 10.44, 0.13]]}}, "density": {"method": "The volume that VASP's r²SCAN+rVV10 gave after the learned potential's quench.", "known_error": "It was 4% from the measured density (root mean square) in 45 oxide glasses and dense films.", "g_per_cm3": 5.3}, "thermal_conductivity": {"method": "Calculated by the harmonic theory of Allen and Feldman, in r²SCAN+rVV10 without spin, by our plane-wave PAW DFT code. That relaxed the cell's atoms again at its volume, to 0.003 eV/Å, and found its force constants by perturbation theory, at 500 eV and Γ. They were interpolated to 4×4×4 wavevectors, with the long-ranged forces of the Born charges. A mode's diffusivity sums its couplings to the others by the heat flux, and we gave that sum's delta function a Gaussian's standard deviation of 1.2 meV, which is four spacings of the lower half of the modes. The modes have Bose–Einstein statistics, and the structure is frozen at every temperature. Anharmonicity, the long free paths of sound waves, any electrons' heat and a film's interfaces are left out.", "known_error": "It usually reads low, and it failed its check on films. For about 55 bulk oxide glasses at room temperature, it gave a median 0.8 of the measured value, and 0.65 to 1.1 for eight in ten. About a quarter of those were measured as diffusivities, which we multiplied by our own heat capacities. For 19 oxide and nitride films the median was 0.8 too, but that range was 0.5 to 1.6, and it predicted the changes between one laboratory's films no better than assuming none. In–Zn and In–Ga–Zn oxides read 0.45 to 0.75, and no oxide of Hf or Zr could be checked. Other temperatures are nearly unchecked, and the cold values can be much lower still, as Si₃N₄'s was at 100 K.", "at_300_k_w_per_m_k": 0.868, "along_x_y_and_z_at_300_k_w_per_m_k": [0.834, 0.885, 0.885], "by_temperature_w_per_m_k": {"100 K": 0.401, "150 K": 0.575, "200 K": 0.705, "250 K": 0.8, "300 K": 0.868, "400 K": 0.954, "500 K": 1.0, "600 K": 1.03}}, "dielectric_response": {"method": "Perturbation theory in r²SCAN+rVV10 by our DFT code, on a shifted 2×2×2 mesh, with the ions' part from the harmonic modes at Γ. One soft mode can dominate that part in a cell.", "known_error": "These weren't themselves checked against measurements. In 356 oxide cells both constants were a median 2% above those of a method in VASP, whose static constant erred by about 25% against measured oxides. That one was 1.6 to 1.8 times too high for five of nine films with much La or Zr, and only 0.4 to 0.6 of the four highest measured constants, those of Nb₂O₅, SrTa₂O₆, LaLuO₃ and a bismuth borate.", "electronic_dielectric_constant": 3.53, "static_dielectric_constant": 14.6, "mean_born_charges_e": {"Al": 2.86, "Hf": 4.47, "O": -2.18, "Y": 3.71}}, "run_times": ["r²SCAN+rVV10 relaxation, perturbation theory with a field and Allen–Feldman sums in our DFT code (101 atoms): 595 s on 16 vCPUs (AMD EPYC)."]}